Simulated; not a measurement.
{"formula": "FrMnFeF6", "space_group": "Imma", "property": "relaxed structure and formation energy", "method": {"name": "r²SCAN+U (U = 1.7 eV on Mn and 2.5 eV on Fe)", "program": "dft", "known_error": "On oxides and halides with a U in our tests, it missed measured formation enthalpies by 0.03 eV per atom and volumes by 1% on average."}, "notes": ["DFT took every step of the relaxation. No distortion of lower symmetry was looked for, except any that an order of spins or orbitals brings, so the crystal may be unstable against one.", "The values with spin–orbit coupling rest on a further run, with no atom moved and the spins started along c. All the others leave it out.", "The hull is built from a list of measured and predicted phases of these elements, in the same method. Most of those were relaxed by a learned potential and then loosely by DFT, which in a few left the potential's cell as it was.", "The energies of the metals with a U, and of O₂, F₂ and Cl₂, each have a shift that is fitted to measured formation enthalpies.", "In our tests on fluorides of Cr and Co, the method favoured the metal's higher valence by about 0.2 eV per metal atom, which bears on the energy above the hull.", "A label such as F1 counts that element's sites, in the structure's order.", "The formation energy is relative to bcc Fr (a calculated form, as the solid has never been made), Mn's fitted energy, Fe's fitted energy and F₂'s fitted energy.", "Our list of phases has no other structure of this formula, so none was compared.", "Nearly all the compounds of Fr from which the hull is built are copies of like elements' compounds, so a missing competing phase is likelier than usual.", "Francium has no stable isotope, so this crystal is radioactive.", "In our tests on five chlorides and bromides, the gap in r²SCAN with a U was up to 1.5 eV too narrow. We have tested no fluoride, whose gap may be several eV too narrow.", "r²SCAN+U can choose the wrong magnetic order, or give one to a crystal that really has none."], "structure": {"cell": {"a": 7.544, "b": 7.519, "c": 10.63}, "sites": [["Fr", "4e", 0, 0.25, 0.6251], ["Mn", "4c", 0.25, 0.25, 0.25], ["Fe", "4a", 0, 0, 0], ["F", "4e", 0, 0.25, 0.3294], ["F", "4e", 0, 0.25, 0.9434], ["F", "16j", 0.1818, 0.0461, 0.1229]], "relaxed_in": "r²SCAN+U (U = 1.7 eV on Mn and 2.5 eV on Fe)", "before_relaxation": {"source": "a guess, made by putting other elements into another crystal's structure, with its cell estimated from like compounds, by learned potentials and a fit to DFT's volumes", "space_group": "Imma", "cell": {"a": 7.492, "b": 7.531, "c": 10.682}, "sites": [["Fr", "4e", 0, 0.25, 0.6258], ["Mn", "4c", 0.25, 0.25, 0.25], ["Fe", "4a", 0, 0, 0], ["F", "4e", 0, 0.25, 0.3207], ["F", "4e", 0, 0.25, 0.9379], ["F", "16j", 0.189, 0.0469, 0.1232]]}}, "values": {"formation_energy_eV_per_atom": -2.89, "energy_above_hull_meV_per_atom": 0, "band_gap_eV": 0.88, "gap_is_direct": true, "least_direct_gap_eV": 0.88, "density_g_per_cm3": 4.93, "volume_Å3_per_atom": 16.75, "magnetic_order": "ferrimagnetic", "kind_of_order_is_decided_in_this_method": true, "net_moment_μB_per_formula_unit": 0.0, "formation_energy_with_spin_orbit_eV_per_atom": -2.889, "band_gap_with_spin_orbit_eV": 0.87, "dimensions_of_bonding": 3, "is_polar": false, "nearest_neighbours_Å": {"Fe–F": 1.93, "Mn–F": 2.07, "Fr–F": 3.14}, "neighbours": {"Fr": "18 F at 3.14 to 3.88 Å", "Mn": "6 F (2 at 2.07 and 4 at 2.11 Å) [MnF₆ octahedron, angles 87 to 93°]", "Fe": "6 F (4 at 1.93 and 2 at 1.97 Å) [FeF₆ octahedron]", "F1": "2 Mn at 2.07 Å (132° apart) and 1 Fr at 3.14 Å", "F2": "2 Fe at 1.97 Å (145° apart) and 1 Fr at 3.38 Å", "F3": "1 Fe at 1.93 Å, 1 Mn at 2.11 Å (Fe–F–Mn 138°) and 2 Fr at 3.27 and 3.74 Å"}, "shortest_distances_of_other_pairs_Å": {"Fe–Fe": 3.76, "Mn–Fe": 3.76, "Mn–Mn": 3.77}, "lowest_mixture_of_other_formulas": [{"formula": "FrFeF4", "space_group": "P4/nmm", "share_of_atoms": 0.667, "formation_energy_eV_per_atom": -2.814, "structure_is_by_analogy": true}, {"formula": "MnF2", "space_group": "P4_2/mnm", "share_of_atoms": 0.333, "formation_energy_eV_per_atom": -2.953, "structure_is_from": "the Materials Project"}], "energy_above_that_mixture_meV_per_atom": -29}, "notes_on_the_results": {"notes": ["Through its 6 F, Mn shares corners with 2 Mn (Mn–F–Mn 132°) and 4 Fe. Through its 6 F, Fe shares corners with 4 Mn and 2 Fe (Fe–F–Fe 145°). That count leaves out Fr.", "The relaxed crystal is itself among the listed phases, one built by analogy with a form of CsMnFeF₆.", "Occupations of the d shells' natural orbitals, out of 1 for each spin, with U = 2.5 eV on Fe and 1.7 eV on Mn: Mn, majority 1.00 × 3, 0.98, 0.97 and minority 0.08, 0.07, 0.03 × 2, 0.02; Fe, majority 0.99 × 5 and minority 0.23, 0.18, 0.09, 0.08 × 2.", "The band gap is direct, at the zone-boundary point k = (0, 0, 1). Both edges of the gap belong to the spin of the positive moments. Here k is in the reciprocal axes of the conventional cell."]}, "run_times": {"relaxation_and_ground_state": ["r²SCAN+U single point, 6 runs (18 atoms, spin-polarised): from 49 s (4×4×4 k-mesh, light settings) to 91 s (3×3×3 k-mesh) on 4 vCPUs (Intel Xeon), summing to 6.6 min.", "r²SCAN+U single point, 12 runs (spin-polarised): from 24 s (36 atoms, 32 k-points, light settings) to 68 s (36 atoms, 36 k-points, light settings) on 16 vCPUs, summing to 7.2 min.", "r²SCAN+U search for the lowest filling of the orbitals (18 atoms, 2×2×2 k-mesh, spin-polarised, light settings): 36 s on 4 vCPUs (Intel Xeon).", "r²SCAN+U relaxation, 4 runs (spin-polarised): from 38 s (18 atoms, 4×4×4 k-mesh, 2 steps) to 3.5 min (36 atoms, 18 k-points, 6 steps) on 16 vCPUs (Intel Xeon), summing to 8.0 min.", "r²SCAN+U single point with band energies, 4 runs (18 atoms, spin-polarised): from 26 s (48 k-points, bands at 14 k-points) to 56 s (5×5×5 k-mesh, bands at 95 k-points) on 16 vCPUs (Intel Xeon), summing to 2.9 min.", "r²SCAN+U+SOC single point with band energies (18 atoms, 48 k-points, bands at 14 k-points): 2.3 min on 16 vCPUs (Intel Xeon).", "Together these used 5.9 vCPU-hours."]}}